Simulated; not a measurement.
{"formula": "LaRh5Ge2", "space_group": "Immm", "property": "orbital make-up of the electronic states", "method": {"name": "r²SCAN, with Löwdin's projections of the states", "program": "our DFT code", "known_error": "In our tests on 61 crystals, our DFT code and VASP agreed within 0.05 eV on a centre and 1 point on a share nine times in ten, but another choice of orbitals often changes a share by 10 to 60% of itself, and typically moves a centre by 0.1 eV, or by 0.3 for an early metal's d and 0.7 for a metal's p."}, "notes": ["Our DFT code projects the states on free atoms' orbitals, made orthogonal by Löwdin's method, and our own script averages over energy, so counts and shares are approximate.", "A shell's centre is the mean energy of the middle 80% of its filled states, over all its element's atoms, and its marks are the means around their 10% and 90% points. Its count includes its share of the bonds, so a formally empty shell has one too.", "Energies are from the Fermi level, and states are counted down to −12 eV, or −17 for La 5d, Ge 4s and Ge 4p. A shell may have gaps between its marks, so its centre is a mean and needn't be a level. Weight in a distant band can pull a mark far out, and the centre too.", "Densities of states are of both spins, and are converged to about 5%, except beside narrow peaks and in dips. Those at the Fermi level are averaged over about 0.1 eV, so beside a steep edge they take in its tail.", "The rest of the states lies in shells that aren't named, such as most elements' outer s, or in no orbital, as between the atoms. Most metals' empty p shells aren't projected on, so their neighbours' counts and shares take in part of that weight.", "The d shell of La is wide enough to take in part of the neighbours' states, so its weight in the filled states and at the Fermi level can be too high.", "The f shell of La is empty in the free atom, so its count is mixed in from other states, and its weight in the filled states and at the Fermi level depends much on the projection."], "structure": {"cell": {"a": 3.927, "b": 6.892, "c": 9.913}, "sites": [["La", "2a", 0, 0, 0], ["Rh", "2d", 0.5, 0, 0.5], ["Rh", "8l", 0, 0.1959, 0.3558], ["Ge", "4j", 0.5, 0, 0.261]], "relaxed_in": "r²SCAN", "starting_structure": "a calculated one from the Alexandria database"}, "values": {"filled_shells": {"La 5d": {"electrons_per_atom": 2.0, "centre_eV": -2.58, "lower_mark_eV": -6.4, "upper_mark_eV": -0.7}, "La 4f": {"electrons_per_atom": 0.2, "centre_eV": -1.62, "lower_mark_eV": -4.1, "upper_mark_eV": -0.3}, "Rh 4d": {"electrons_per_atom": 8.3, "centre_eV": -2.39, "lower_mark_eV": -4.6, "upper_mark_eV": -0.6}, "Ge 4s": {"electrons_per_atom": 1.3, "centre_eV": -9.5, "lower_mark_eV": -10.3, "upper_mark_eV": -4.5}, "Ge 4p": {"electrons_per_atom": 2.6, "centre_eV": -4.03, "lower_mark_eV": -5.5, "upper_mark_eV": -1.4}}, "states_at_the_fermi_level_per_eV_per_atom": 0.62, "mean_states_per_eV_per_atom_in_ranges_from_the_fermi_level": {"−1.5 to 0 eV": 1.24, "−0.3 to 0 eV": 0.84, "0 to 0.3 eV": 0.6, "0 to 1.5 eV": 0.44}, "shares_at_the_fermi_level_percent": {"Rh 4d": 72, "Ge 4p": 9, "La 5d": 6, "Ge 4s": 2, "La 4f": 2, "the rest": 8}, "states_at_the_fermi_level_per_eV_per_atom_of_its_element": {"La 5d": 0.31, "La 4f": 0.076, "Rh 4d": 0.71, "Ge 4s": 0.059, "Ge 4p": 0.23}}, "ground_state": {"method": "r²SCAN", "program": "our DFT code", "energy_above_hull_meV_per_atom": 53, "magnetic_order": "none"}, "notes_on_the_results": {"notes": ["Within 1.5 eV of the Fermi level the density of states, per eV and atom and averaged over about 0.1 eV, is highest (1.74) at the lower end of that range. Within 1.5 eV of the Fermi level it is lowest (0.26) at +1.15 eV."]}, "run_times": {"this_property": ["Our DFT code, r²SCAN single point with density of states (8 atoms, 10×10×10 k-mesh, 19×19×19 k-mesh for the density of states): 60 s on 16 vCPUs (AMD EPYC)."]}}